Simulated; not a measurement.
{"formula": "VNi15Cu4", "space_group": "P4/mmm", "property": "plasma frequency and Fermi velocity", "method": {"name": "r²SCAN", "program": "The DFT code and BoltzTraP2 26.3.1", "known_error": "In our tests on 28 metals, its plasma frequencies missed the measured ones by 13% in the median and were mostly too high, most of all in the magnets Fe and FeSn, at 1.7 and 2.6 times the measured."}, "notes": ["BoltzTraP2 interpolated the bands from 11448 irreducible k-points. The sums over the Fermi surface are at 300 K, without spin–orbit coupling. The plasma frequency is Drude's, unscreened. All electrons are taken to have one mean free path λ, which isn't calculated. Correlations that make electrons heavier are left out.", "These are the figures of the magnetic order that is given, and can change much with that order.", "The remaining notes are on the crystal's structure and ground state.", "r²SCAN can give a metal moments that are too large, or that the real one lacks, and can choose the wrong order."], "caution": "The crystal's structure or ground state is in some doubt; see the notes after the results.", "values": {"plasma_frequency_eV": 3.26, "rms_fermi_velocity_1e5_m_per_s": 2.37, "resistivity_times_mean_free_path_1e-16_ohm_m2": 14.0, "lowest_plasma_frequency_eV": 2.33, "highest_plasma_frequency_eV": 3.63, "resistivity_times_mean_free_path_along_best_axis_1e-16_ohm_m2": 11.9, "resistivity_times_mean_free_path_along_worst_axis_1e-16_ohm_m2": 21.9, "spin_polarisation_of_current_percent": 28}, "structure": {"cell": {"a": 3.506, "c": 17.447}, "sites": [["V", "1a", 0, 0, 0], ["Ni", "1c", 0.5, 0.5, 0], ["Ni", "2e", 0, 0.5, 0.5], ["Ni", "2h", 0.5, 0.5, 0.2003], ["Ni", "2h", 0.5, 0.5, 0.4003], ["Ni", "4i", 0, 0.5, 0.0991], ["Ni", "4i", 0, 0.5, 0.3003], ["Cu", "2g", 0, 0, 0.2009], ["Cu", "2g", 0, 0, 0.4001]], "relaxed_in": "r²SCAN", "starting_structure": "a calculated one from the Alexandria database"}, "ground_state": {"method": "r²SCAN", "program": "dft", "energy_above_hull_meV_per_atom": 40, "magnetic_order": "ferromagnetic", "kind_of_order_is_decided_in_this_method": false}, "notes_on_the_results": {"notes": ["The plasma frequency is 3.63 eV in the ab plane and 2.33 along c, with a root mean square of 3.26.", "The resistivity times λ is 11.9 × 10⁻¹⁶ Ω m² in the ab plane and 21.9 along c, with a harmonic mean of 14.0.", "The mean plasma frequency is 2.60 eV for the majority spin and 1.96 eV for the minority spin, which add in squares. In these sums the two spins have 0.16 and 0.61 states per eV and atom, with root-mean-square velocities of 4.12 and 1.61 × 10⁵ m/s. With one relaxation time, the current's spin polarisation is 28%, in favour of the majority spin.", "The remaining notes are on the crystal's structure and ground state.", "The magnetic order is undecided, since the lowest states are too close to rank with confidence."]}, "run_times": {"this_property": ["r²SCAN single point with band energies, 103 runs (20 atoms, 1,024 k-points, spin-polarised): from 71 s (bands at 112 k-points) to 4.7 min (bands at 208 k-points) on 16 vCPUs, summing to 4.5 h.", "BoltzTraP2, band interpolation and Boltzmann transport, 5 runs (20 atoms): from 6 s (37 bands, 56 irreducible k-points) to 33 s (39 bands, 1,600 irreducible k-points) on 4 vCPUs (AMD EPYC), summing to 76 s.", "BoltzTraP2, band interpolation and Boltzmann transport, 2 runs (20 atoms, 39 bands): 2.3 min (4,300 irreducible k-points) and 13 min (11,448 irreducible k-points) on 32 vCPUs (AMD EPYC).", "Together these used 80 vCPU-hours."]}}